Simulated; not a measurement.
{"formula": "CsK2CdH5", "space_group": "I4/mcm", "property": "band gap", "method": {"name": "HSE06, without phonons or spin–orbit coupling, but for the values that name the coupling", "program": "dft", "known_error": "In our tests on 150 semiconductors to which it gave 1 to 4 eV, HSE06 missed the measured gap by 0.3 eV on average, and was up to about 1 eV too narrow in ionic ones."}, "notes": ["HSE06's band edges were sought on its k-mesh, at points where the ground state's bands lie at or near their edges, and where its own levels pointed to a narrower gap. So a place that symmetry doesn't fix is usually taken from those bands, and is only rough.", "Coordinates of k are in the reciprocal axes of the conventional cell."], "structure": {"cell": {"a": 7.842, "c": 12.077}, "sites": [["Cs", "4a", 0, 0, 0.25], ["K", "8h", 0.1809, 0.6809, 0], ["Cd", "4b", 0, 0.5, 0.25], ["H", "4c", 0, 0, 0], ["H", "16l", 0.1288, 0.6288, 0.3455]], "relaxed_in": "r²SCAN", "starting_structure": "a calculated one from the Alexandria database"}, "values": {"band_gap_eV": 3.85, "gap_type": "indirect", "valence_top_at": "Γ", "conduction_bottom_at": "near k = (0.33, 0, 0)", "least_direct_gap_eV": 3.89, "least_direct_gap_at": "Γ", "band_gap_with_spin_orbit_eV": 3.85}, "ground_state": {"method": "r²SCAN", "program": "dft", "energy_above_hull_meV_per_atom": 6, "band_gap_eV": 3.26, "magnetic_order": "none"}, "notes_on_the_results": {"notes": ["At their nearest, the two edges' k-points lie 0.27 Å⁻¹ apart.", "Spin–orbit coupling doesn't change the gap in r²SCAN on this structure, and so is taken not to change HSE06's."]}, "run_times": {"this_property": ["HSE06 single point with band energies (18 atoms, 16 k-points, bands at 4 k-points): 15 s on 16 vCPUs (Intel Xeon).", "r²SCAN+SOC single point with band energies (18 atoms, 3×3×3 k-mesh, with a search for the band edges over many further k-points): 16 s on 16 vCPUs (Intel Xeon).", "Together these used 8.3 vCPU-minutes.", "Of these, the runs added for a study of the band edges with spin–orbit coupling (methods run: r²SCAN+SOC) used 4.3 vCPU-minutes.", "A calculation may also rest on runs that weren't added for it."]}}